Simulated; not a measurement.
{"formula": "Ca2Zn3Ga", "space_group": "Cm", "property": "relaxed structure and formation energy", "method": {"name": "r²SCAN", "program": "dft", "known_error": "On alloys and other crystals with few anions or none in our tests, it missed measured formation enthalpies by 0.05 eV per atom and volumes by 1.5% on average. Its competing phases and elements may have used one too. Put on one zero, their energies agreed within 0.13 meV per atom in nine of ten, but about one magnetic run in fifty ended in another state."}, "notes": ["A learned potential took the relaxation's first steps, and DFT finished it. No distortion of lower symmetry was looked for, except any that an order of spins or orbitals brings, so the crystal may be unstable against one.", "The hull is built from a list of measured and predicted phases of these elements, in the same method. Most of those were relaxed by a learned potential and then loosely by DFT, which in a few left the potential's cell as it was.", "The states at the Fermi level are averaged over about 0.1 eV.", "A label such as Ca1 counts that element's sites, in the structure's order.", "The formation energy is relative to fcc Ca, hcp Zn and α-Ga.", "Our list of phases has no other structure of this formula, so none was compared.", "The relaxed crystal is itself among the listed phases, one from the Materials Project."], "values": {"formation_energy_eV_per_atom": -0.406, "energy_above_hull_meV_per_atom": 0, "cohesive_energy_eV_per_atom": 2.31, "band_gap_eV": 0.0, "states_at_fermi_level_per_eV_per_atom": 0.38, "unenhanced_sommerfeld_coefficient_mJ_per_K2_per_mol_of_atoms": 0.9, "density_g_per_cm3": 4.62, "volume_Å3_per_atom": 20.72, "magnetic_order": "none", "dimensions_of_bonding": 3, "is_polar": true, "nearest_neighbours_Å": {"Zn–Ga": 2.58, "Zn–Zn": 2.59, "Ca–Zn": 3.06}, "neighbours": {"Ca1": "9 Zn at 3.06 to 3.26 Å, 3 Ga (2 at 3.09 and 1 at 3.17 Å) and 4 Ca (1 at 3.68, 1 at 3.74 and 2 at 3.85 Å)", "Ca2": "9 Zn at 3.09 to 3.31 Å, 3 Ga (1 at 3.22 and 2 at 3.29 Å) and 4 Ca (1 at 3.68, 1 at 3.74 and 2 at 3.85 Å)", "Zn1": "2 Ga at 2.58 Å, 2 Zn at 2.67 and 2.89 Å and 6 Ca (2 at 3.09, 1 at 3.12 and 3 at 3.26 Å)", "Zn2": "3 Zn (2 at 2.59 and 1 at 2.89 Å), 1 Ga at 2.62 Å and 6 Ca at 3.10 to 3.26 Å", "Zn3": "3 Zn (2 at 2.59 and 1 at 2.67 Å), 1 Ga at 2.78 Å and 6 Ca at 3.06 to 3.31 Å", "Ga": "4 Zn (2 at 2.58, 1 at 2.62 and 1 at 2.78 Å) and 6 Ca at 3.09 to 3.29 Å"}, "lowest_mixture_of_other_formulas": [{"formula": "CaZn2", "space_group": "Imma", "share_of_atoms": 0.5, "formation_energy_eV_per_atom": -0.318, "structure_is_from": "the Materials Project"}, {"formula": "CaZnGa", "space_group": "Imm2", "share_of_atoms": 0.5, "formation_energy_eV_per_atom": -0.49, "structure_is_from": "our own calculations"}], "energy_above_that_mixture_meV_per_atom": -2}, "structure": {"cell": {"a": 10.524, "b": 4.453, "c": 7.29, "beta": 133.32}, "sites": [["Ca", "2a", 0, 0, 0], ["Ca", "2a", 0.0893, 0, 0.5924], ["Zn", "2a", 0.3797, 0, 0.5791], ["Zn", "2a", 0.3826, 0, 0.1856], ["Zn", "2a", 0.7097, 0, 0.0227], ["Ga", "2a", 0.709, 0, 0.4033]], "relaxed_in": "r²SCAN", "before_relaxation": {"source": "a calculated one from the Materials Project", "space_group": "Cm", "cell": {"a": 10.544, "b": 4.462, "c": 7.298, "beta": 133.4}, "sites": [["Ca", "2a", 0, 0, 0], ["Ca", "2a", 0.0885, 0, 0.5912], ["Zn", "2a", 0.379, 0, 0.5778], ["Zn", "2a", 0.3825, 0, 0.1858], ["Zn", "2a", 0.7089, 0, 0.0222], ["Ga", "2a", 0.7084, 0, 0.4017]]}}, "notes_on_the_results": {"notes": ["No lower state came from starting with parallel or opposed spins."]}, "run_times": {"relaxation_and_ground_state": ["The learned potential PET-MAD, first guess at the structure, which DFT may not use (6 atoms): 10 s on 4 vCPUs (Intel Xeon).", "r²SCAN single point, 8 runs: from 9 s (6 atoms, 256 k-points, spin-polarised, light settings) to 66 s (6 atoms, 768 k-points) on 4 vCPUs, summing to 3.5 min.", "r²SCAN single point, 3 runs (12 atoms, 128 k-points, spin-polarised, light settings): 9 to 26 s each on 16 vCPUs (AMD EPYC), summing to 45 s.", "r²SCAN relaxation (6 atoms, 320 k-points, 5 steps): 55 s on 4 vCPUs (Intel Xeon Platinum 8259CL).", "r²SCAN single point with band energies (6 atoms, 360 k-points, bands at 505 k-points): 33 s on 4 vCPUs (AMD EPYC 9R45).", "Together these used 33 vCPU-minutes."]}}